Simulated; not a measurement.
{"formula": "MgH2", "space_group": "Pnma", "property": "electric field gradients and quadrupole couplings", "method": {"name": "r²SCAN", "program": "dft", "known_error": "In our tests on 74 crystals, 83 quadrupole couplings of various elements lay typically 10% from the measured ones, and within 25% four times in five, though small ones can be far off."}, "notes": ["The gradients are for atoms at rest. Vzz is the tensor's principal value of largest size. A coupling is the size of eQVzz/h, for the isotope's tabulated quadrupole moment Q (Stone, IAEA, INDC(NDS)-0833, 2021). A site's number counts its element's sites in the structure's order.", "Our tests had no ²H.", "The remaining notes are on the crystal's structure and ground state.", "The gap in r²SCAN is typically 20 to 30% too narrow, by our tests."], "caution": "The crystal's structure or ground state is in some doubt; see the notes after the results.", "structure": {"cell": {"a": 5.241, "b": 3.117, "c": 5.987}, "sites": [["Mg", "4c", 0.2482, 0.25, 0.1012], ["H", "4c", 0.3615, 0.25, 0.4233], ["H", "4c", 0.4806, 0.25, 0.8358]], "relaxed_in": "r²SCAN", "starting_structure": "a calculated one from the Materials Project"}, "values": {"sites": {"Mg": {"Vzz_1e21_V_per_m2": 0.31, "asymmetry": 0.67, "Vzz_axis": "at 83° to the line to its nearest atom, an H", "isotope": "25Mg", "quadrupole_coupling_size_MHz": 1.48, "highest_NQR_line_MHz": 0.412}, "H1": {"Vzz_1e21_V_per_m2": -0.088, "asymmetry": 0.71, "isotope": "2H", "quadrupole_coupling_size_MHz": 0.0061, "highest_NQR_line_MHz": 0.0057}, "H2": {"Vzz_1e21_V_per_m2": 0.112, "asymmetry": 0.74, "isotope": "2H", "quadrupole_coupling_size_MHz": 0.0077, "highest_NQR_line_MHz": 0.0072}}}, "ground_state": {"method": "r²SCAN", "program": "dft", "energy_above_hull_meV_per_atom": 95, "magnetic_order": "none"}, "notes_on_the_results": {"notes": ["The remaining notes are on the crystal's structure and ground state.", "The crystal lies 95 meV per atom above another structure of this formula, a measured one (COD 4124639) in space group P4_2/mnm."]}, "run_times": {"this_property": ["r²SCAN single point with electric field gradients (12 atoms, 400 k-points): 9 s on 4 vCPUs (Intel Xeon)."]}}